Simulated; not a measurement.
{"what": "The passage of one Ag atom through monolayer 1H-MoS₂ with Re in place of one Mo.", "series": ["Metals through monolayer 1H-MoS₂ with Re in place of one Mo (the metal changes)", "Ag through openings in monolayer 1H-MoS₂ (the opening changes)"], "method": "Plane-wave PAW DFT in our DFT code, with a smooth cutoff about 450 eV, Gaussian smearing of 0.01 eV, a dipole correction and a search for lower electronic states at each minimum and top. Structures, and every value that names no other method, are from r²SCAN+rVV10 on Γ alone, at its own lattice constant. The values of HSE06+rVV10, rev-vdW-DF2, RPBE are single points at those structures, and not their own minima or saddles. HSE06's rVV10 has our DFT code's own fitted damping. RPBE has no dispersion. Each value under energies includes the change that r²SCAN+rVV10 gave on a Γ-centred 3×3 k-mesh. The periodic cell is neutral, with one guest, and the sheet free-standing, with no substrate, metal film or field. Energies are static, with no zero-point or thermal terms, and with collinear spin and no spin–orbit coupling.", "search": "The learned potential PET-MAD-S 1.6 proposed the structures: it dropped the atom on up to ten spots of each face (or of one, where they're alike) and put it at 16 random places in the sheet, all within 2.4 Å of the defect's middle, and relaxed 11 ways through, of which 2 had their minima relaxed in DFT. The minima and tops given here were then relaxed in r²SCAN+rVV10, with every atom free and the cell fixed, the tops by a climbing elastic band. The atom was also dropped into the widest channel in r²SCAN+rVV10 itself. The path is the lowest over all those hops, which may be joined through copies by symmetry. Hops that looked far lower than the highest weren't climbed. No path was tried on which the atom stays behind in place of one of the sheet's, so a lower route may exist. The landings and the path were chosen on the coarser k-mesh. In choosing the deepest minimum, one more within 0.15 eV of the lowest was also compared on the finer one.", "lab_check": "The barriers are unchecked, as we found no measured one for a metal's passage through a known opening. Against related measurements, mostly on supported sheets or bulk crystals, r²SCAN+rVV10 missed two of our marks. Taking a top under the free atom's energy plus 0.3 eV as passable, it gave 4 of 5 reported outcomes (3 of them inferred with DFT's help), but not the only one that was blocked, Au at bilayer silica. For K on graphene it gave a binding 46% (0.46 eV) stronger, and a height just over 7% lower, than those on graphite, against marks of 25% and 7%. It met our marks on 6 bond lengths in graphene's holes (1.2% off on average; 4 are EXAFS fits of N-doped carbon powders) and on adatoms' sites and magnetism (5 of 6 right, but not Co's site).", "known_errors": "The search can miss a lower path or minimum. A second one, with other random starts and twice the effort, moved 5 of 58 random cases' barriers by over 0.1 eV: one down by 0.4 eV (53%), and four up by 8 to 14%. Another learned potential led DFT to a barrier over 0.1 eV lower in 2 of 27 (by 4 to 5%), and to such a deeper minimum in 1 of 28 (by 7% of its binding). Cells about twice as large moved 10 barriers by 0.05 eV on average (1.5% of their mean, but 45% of the smallest), and their binding energies by up to 7%, though the cases that depend most on the k-mesh weren't among them. In 4 cases VASP, on the same structures, differed by up to 0.02 eV in the barrier (at most 8%) and up to 0.13 eV in the binding energy (29% of that one).", "definitions": "A minimum counts if the guest has pulled none of the sheet's atoms from its place and lies within 3.2 Å of the defect's axis, or else only where no other was found. A landing is the lowest such one that an atom dropped from that side relaxed into, which can lie within the sheet, or at which the proposed paths stopped at over 2.1 Å from the middle on that side, if the way from there has the same top. A barrier is the path's top over that landing, so it leaves out the energy to get away again afterwards. The binding energy is the free atom's and the empty sheet's, less that of the deepest minimum that counts, which needn't lie on the path. A height is over the sheet's middle plane, as that lies about the atom. The solid metal is fcc Ag.", "empty_sheet": {"cell": "Mo26S54Re1", "unstrained_lattice_constant_A": 3.172, "faces_are_alike": true, "widest_straight_channel_radius_to_the_nuclei_A": 1.83, "cell_moment_muB": {"r²SCAN+rVV10": 1.0, "HSE06+rVV10": 1.0, "rev-vdW-DF2": 1.0, "RPBE": 1.0}, "about_the_moments": "On the finer k-mesh r²SCAN+rVV10 gives the cell 0.78 μB, so these moments, and the splitting of any levels, come partly from the coarser one.", "highest_filled_and_lowest_empty_level_from_the_upper_vacuum_eV": {"r²SCAN+rVV10": [-4.59, -4.41], "HSE06+rVV10": [-4.72, -4.29]}, "about": "This is the lowest form that was found from starts near the plain cut. One whose atoms have hopped to other sites could be lower.", "largest_move_as_the_opening_relaxed_A": 0.03}, "free_atom_moment_muB": {"r²SCAN+rVV10": 1.0, "HSE06+rVV10": 1.0, "rev-vdW-DF2": 1.0, "RPBE": 1.0}, "energies": {"barrier_from_above_eV": {"r²SCAN+rVV10": 5.3, "HSE06+rVV10": 4.96, "rev-vdW-DF2": 5.43, "RPBE": 6.01}, "binding_energy_eV": {"r²SCAN+rVV10": 0.97, "HSE06+rVV10": 0.83, "rev-vdW-DF2": 0.92, "RPBE": 0.35}, "top_over_the_free_atom_eV": {"r²SCAN+rVV10": 4.32, "HSE06+rVV10": 4.14, "rev-vdW-DF2": 4.51, "RPBE": 5.66}, "deepest_minimum_over_the_solid_metal_eV": {"r²SCAN+rVV10": 2.19}, "top_over_the_solid_metal_eV": {"r²SCAN+rVV10": 7.49}, "deepest_minimum_over_an_adatom_on_the_perfect_sheet_eV": {"r²SCAN+rVV10": -0.11, "HSE06+rVV10": -0.11, "rev-vdW-DF2": -0.21, "RPBE": -0.19}, "top_over_an_adatom_on_the_perfect_sheet_eV": {"r²SCAN+rVV10": 5.19, "HSE06+rVV10": 4.86, "rev-vdW-DF2": 5.22, "RPBE": 5.82}}, "agreement": {"barrier_from_above": "The 4 functionals span 1.05 eV (20% of r²SCAN+rVV10's value), and agree on the sign.", "binding_energy": "The 4 functionals span 0.62 eV (64% of r²SCAN+rVV10's value), and agree on the sign.", "top_over_the_free_atom": "The 4 functionals span 1.52 eV (35% of r²SCAN+rVV10's value), and agree on the sign."}, "rates": {"about": "log₁₀ of the passages a second of an atom at the upper landing, by Arrhenius's law with an assumed, and not calculated, attempt frequency of 10¹³ per second. It leaves out getting away on the far side, and the atom's leaving by easier ways.", "at_100_C": {"r²SCAN+rVV10": -58.6, "HSE06+rVV10": -54.0, "rev-vdW-DF2": -60.3, "RPBE": -68.2, "spread_in_decades": 14.2}, "at_400_C": {"r²SCAN+rVV10": -26.7, "HSE06+rVV10": -24.1, "rev-vdW-DF2": -27.7, "RPBE": -32.0, "spread_in_decades": 7.9}}, "landing_from_above": {"height_A": 3.56, "nearest_neighbours_A": {"S": [2.69, 2.7, 2.7]}, "guest_hirshfeld_moment_muB": 0.13, "guest_bader_charge_e": 0.29, "largest_move_of_a_sheet_atom_A": 0.03, "cell_moment_muB": {"r²SCAN+rVV10": 0.0, "HSE06+rVV10": 0.0, "rev-vdW-DF2": 0.0, "RPBE": 0.0}, "highest_filled_and_lowest_empty_level_from_the_upper_vacuum_eV": {"r²SCAN+rVV10": [-4.4, -4.19], "HSE06+rVV10": [-4.47, -4.0]}}, "top_of_the_path": {"height_A": 0.0, "nearest_neighbours_A": {"S": [2.37, 2.37], "Re": [2.47], "Mo": [2.62, 2.87, 2.93]}, "guest_hirshfeld_moment_muB": 0.0, "guest_bader_charge_e": 0.17, "sheet_bonds_opened": ["Mo–Re from 3.18 to 5.02 Å", "Mo–Re from 3.18 to 4.81 Å", "Re–S from 2.38 to 4.37 Å", "Re–S from 2.38 to 4.37 Å"], "sheet_bonds_made": ["Re–S from 3.99 to 2.44 Å", "Re–S from 3.99 to 2.44 Å"], "largest_move_of_a_sheet_atom_A": 1.64, "cell_moment_muB": {"r²SCAN+rVV10": 0.0, "HSE06+rVV10": 0.0, "rev-vdW-DF2": 0.0, "RPBE": 0.0}, "highest_filled_and_lowest_empty_level_from_the_upper_vacuum_eV": {"r²SCAN+rVV10": [-5.37, -4.91], "HSE06+rVV10": [-5.64, -4.8]}, "energy_of_bending_the_sheet_alone_eV": 6.95}, "path": {"about": "From above to below, in r²SCAN+rVV10, without the finer mesh. Energies count from the landing from above, and the images' include the smearing's entropy.", "steps": [{"minimum_eV": 0.0, "height_A": 3.56, "nearest_neighbours_A": {"S": [2.69, 2.7, 2.7]}}, {"hop": "climbed", "top_eV": 5.33, "images_height_A": [3.56, 2.76, 1.88, 0.81, 0.0, -0.85, -1.92, -2.77, -3.56], "images_eV": [0.0, 0.87, 4.01, 5.01, 5.33, 5.01, 3.85, 0.86, 0.0], "images_cell_moment_muB": [0.0, 0.0, 0.0, 0.0, 0.0, 0.0, 0.0, 0.0, 0.0]}, {"minimum_eV": 0.0, "height_A": -3.56, "nearest_neighbours_A": {"S": [2.69, 2.7, 2.7]}}], "crosses_this_far_from_the_axis_A": 0.9, "higher_paths_tops_eV": [6.17]}, "structures": {"about": "Cartesian positions in Å, from r²SCAN+rVV10, of the guest and of 24 of the sheet's atoms about its way.", "cell": [[14.276, 8.242, 0.0], [-14.276, 8.242, 0.0], [0.0, 0.0, 17.0]], "empty": ["Mo 3.18 0.01 0.00", "S -3.18 1.84 1.56", "S -3.18 1.84 -1.56", "Re 0.00 0.00 0.00", "S 1.57 -0.91 1.54", "S 1.57 -0.91 -1.54", "Mo -1.60 2.75 0.00", "S 0.00 1.81 1.54", "S 0.00 1.81 -1.54", "Mo 1.60 2.75 0.00", "S 3.18 1.84 1.56", "S 3.18 1.84 -1.56", "Mo -1.58 -2.76 0.00", "S 0.00 -3.67 1.56", "S 0.00 -3.67 -1.56", "Mo 1.58 -2.76 0.00", "S 3.17 -3.66 1.56", "S -3.17 -3.66 1.56", "S -3.17 -3.66 -1.56", "S -4.76 -0.91 1.56", "S -4.76 -0.91 -1.56", "Mo -3.18 0.01 0.00", "S -1.57 -0.91 1.54", "S -1.57 -0.91 -1.54"], "landing_from_above": ["Ag -0.01 -0.01 3.57", "Mo 3.18 0.03 0.00", "S -3.19 1.84 1.57", "S -3.18 1.84 -1.56", "Re 0.00 0.00 0.00", "S 1.57 -0.90 1.56", "S 1.57 -0.90 -1.54", "Mo -1.61 2.74 0.00", "S 0.00 1.81 1.56", "S 0.00 1.81 -1.54", "Mo 1.61 2.74 0.00", "S 3.19 1.84 1.57", "S 3.18 1.84 -1.56", "Mo -1.57 -2.77 0.00", "S 0.00 -3.69 1.57", "S 0.00 -3.68 -1.56", "Mo 1.57 -2.77 0.00", "S 3.17 -3.66 1.56", "S -3.17 -3.66 1.55", "S -3.16 -3.66 -1.56", "S -4.75 -0.91 1.55", "S -4.75 -0.91 -1.56", "Mo -3.18 0.03 0.00", "S -1.57 -0.90 1.56", "S -1.57 -0.90 -1.54"], "top_of_the_path": ["Ag -0.49 -0.72 0.00", "Mo 3.55 -0.26 0.00", "S -3.10 1.73 1.53", "S -3.10 1.73 -1.53", "Re 1.38 0.88 0.00", "S 1.77 -0.91 1.55", "S 1.77 -0.91 -1.55", "Mo -1.55 2.79 0.00", "S 0.11 2.12 1.57", "S 0.11 2.12 -1.57", "Mo 1.58 3.30 0.00", "S 3.07 1.80 1.50", "S 3.07 1.80 -1.50", "Mo -1.86 -2.95 0.00", "S -0.08 -3.66 1.53", "S -0.08 -3.66 -1.53", "Mo 1.59 -2.78 0.00", "S 3.20 -3.67 1.55", "S -3.38 -3.83 1.59", "S -3.38 -3.83 -1.59", "S -4.92 -1.00 1.56", "S -4.92 -1.00 -1.56", "Mo -3.31 -0.16 0.00", "S -2.03 -1.22 1.73", "S -2.03 -1.22 -1.73"]}, "run_times": ["relaxation with r²SCAN+rVV10 in our DFT code (3 atoms): 6 s on 8 vCPUs (AMD EPYC).", "starting structures, relaxed by the learned potential PET-MAD-S 1.6 (81 atoms): 41 s on 4 vCPUs (AMD EPYC).", "r²SCAN+rVV10 relaxations in our DFT code, with searches for lower electronic states, 8 runs (81 to 82 atoms): 72 to 414 s each on 16 vCPUs (AMD EPYC).", "a search for resting places and paths, by the learned potential PET-MAD-S 1.6 (82 atoms): 2,033 s on 8 vCPUs (AMD EPYC).", "r²SCAN+rVV10 climbing elastic band in our DFT code, with a search for lower electronic states at its top, 2 runs (82 atoms): 2,120 to 2,870 s each on 16 vCPUs (AMD EPYC, Intel Xeon).", "single points in our DFT code, with searches for lower electronic states, by r²SCAN+rVV10, rev-vdW-DF2, RPBE, 5 runs (1 to 82 atoms): 30 to 973 s each on 16 vCPUs (AMD EPYC, Intel Xeon 6975P-C).", "HSE06+rVV10 single point in our DFT code, started from r²SCAN+rVV10's, with searches for lower electronic states, 3 runs (81 to 82 atoms): 29 to 59 s each on one H200.", "single points in our DFT code, with searches for lower electronic states, by r²SCAN+rVV10 (81 atoms): 294 s on 16 vCPUs (Intel Xeon).", "HSE06+rVV10 single point in our DFT code, started from r²SCAN+rVV10's, with searches for lower electronic states (1 atoms): 14 s on one H100.", "r²SCAN+rVV10 relaxation of the solid metal in our DFT code (1 atoms): 7 s on 8 vCPUs (AMD EPYC)."]}